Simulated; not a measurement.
{"formula": "Tb2Fe12P7", "space_group": "Pm", "property": "electric field gradients and quadrupole couplings", "method": {"name": "r²SCAN", "program": "our DFT code", "known_error": "In our tests on 74 crystals, none a known magnet or with a U, 83 quadrupole couplings lay typically 10% from the measured ones, but small ones can be far off, and in four salts with nearly degenerate d orbitals Fe's Mössbauer splittings were mostly 1.6 to 3 times too large."}, "notes": ["The gradients are for atoms at rest. Vzz is the tensor's principal value of largest size. A site's number counts its element's sites in the structure's order.", "The gradients are those of the magnetic state, whose order, uneven filling of the orbitals or slight distortion can give a site a gradient or an asymmetry that the structure's symmetry forbids. Where it makes a site's atoms differ, the largest is given.", "In our tests on five metals of lanthanides with 4f in the core, each relaxed in both codes, our DFT code's and VASP's gradients at atoms other than the lanthanide and Pt differed by up to a quarter, and small ones and their asymmetries by more.", "The remaining notes are on the crystal's structure and ground state.", "Tb is calculated as trivalent, with its 4f electrons held in the core, so their moment and levels are left out. Its PAW file is pslibrary's, regenerated with an added f projector that was set by agreement with VASP.", "r²SCAN puts the magnetic metals Cr, Fe and Co too low in energy beside many of their compounds, so one that has been made can seem unstable, most of all where that element is among its competing phases.", "r²SCAN can give a metal moments that are too large, or that the real one lacks, and can choose the wrong order."], "caution": "Some of these results are doubtful; see the notes after them.", "values": {"sites": {"Tb1": {"Vzz_1e21_V_per_m2": null}, "Tb2": {"Vzz_1e21_V_per_m2": null}, "Fe1": {"Vzz_1e21_V_per_m2": 2.64, "asymmetry": 0.97}, "Fe2": {"Vzz_1e21_V_per_m2": -1.75, "asymmetry": 0.3, "Vzz_axis": "at 16° to its shortest bond (to P)"}, "Fe3": {"Vzz_1e21_V_per_m2": -1.46, "asymmetry": 0.4, "Vzz_axis": "at 32° to its shortest bond (to P)"}, "Fe4": {"Vzz_1e21_V_per_m2": -2.2, "asymmetry": 0.73, "Vzz_axis": "at 51° to its shortest bond (to P)"}, "Fe5": {"Vzz_1e21_V_per_m2": -0.4, "asymmetry": 0.97}, "Fe6": {"Vzz_1e21_V_per_m2": 1.32, "asymmetry": 0.91, "Vzz_axis": "along b"}, "Fe7": {"Vzz_1e21_V_per_m2": -2.83, "asymmetry": 0.85, "Vzz_axis": "at 53° to its shortest bond (to P)"}, "Fe8": {"Vzz_1e21_V_per_m2": 1.53, "asymmetry": 0.04, "Vzz_axis": "along b"}, "Fe9": {"Vzz_1e21_V_per_m2": 1.28, "asymmetry": 0.97, "Vzz_axis": "at 86° to its shortest bond (to P)"}, "Fe10": {"Vzz_1e21_V_per_m2": -4.9, "asymmetry": 0.28, "Vzz_axis": "towards a neighbouring P"}, "Fe11": {"Vzz_1e21_V_per_m2": 2.79, "asymmetry": 0.41, "Vzz_axis": "along b"}, "Fe12": {"Vzz_1e21_V_per_m2": -3.69, "asymmetry": 0.34, "Vzz_axis": "along c (towards a neighbouring P)"}, "P1": {"Vzz_1e21_V_per_m2": 1.52, "asymmetry": 0.77}, "P2": {"Vzz_1e21_V_per_m2": 1.28, "asymmetry": 0.99}, "P3": {"Vzz_1e21_V_per_m2": -3.44, "asymmetry": 0.61}, "P4": {"Vzz_1e21_V_per_m2": 3.25, "asymmetry": 0.47}, "P5": {"Vzz_1e21_V_per_m2": -1.51, "asymmetry": 0.68}, "P6": {"Vzz_1e21_V_per_m2": 0.6, "asymmetry": 0.2}, "P7": {"Vzz_1e21_V_per_m2": -0.71, "asymmetry": 0.39}}}, "structure": {"cell": {"a": 9.248, "b": 3.603, "c": 9.291, "beta": 119.26}, "sites": [["Tb", "1a", 0, 0, 0], ["Tb", "1b", 0.3326, 0.5, 0.6724], ["Fe", "1a", 0.0874, 0, 0.3835], ["Fe", "1a", 0.2942, 0, 0.91], ["Fe", "1a", 0.3883, 0, 0.2149], ["Fe", "1a", 0.6184, 0, 0.7126], ["Fe", "1a", 0.7792, 0, 0.1772], ["Fe", "1a", 0.8207, 0, 0.61], ["Fe", "1b", 0.049, 0.5, 0.7662], ["Fe", "1b", 0.2308, 0.5, 0.2863], ["Fe", "1b", 0.5521, 0.5, 0.1333], ["Fe", "1b", 0.5766, 0.5, 0.4693], ["Fe", "1b", 0.7071, 0.5, 0.9438], ["Fe", "1b", 0.8978, 0.5, 0.4339], ["P", "1a", 0.0829, 0, 0.6362], ["P", "1a", 0.3742, 0, 0.4575], ["P", "1a", 0.5459, 0, 0.9306], ["P", "1a", 0.6691, 0, 0.3394], ["P", "1b", 0.2534, 0.5, 0.0346], ["P", "1b", 0.7939, 0.5, 0.7505], ["P", "1b", 0.9409, 0.5, 0.2023]], "relaxed_in": "r²SCAN", "starting_structure": "a calculated one from the Materials Project"}, "ground_state": {"method": "r²SCAN", "program": "our DFT code", "energy_above_hull_meV_per_atom": 35, "magnetic_order_without_4f_moments": "ferrimagnetic", "kind_of_order_is_decided_in_this_method": false}, "notes_on_the_results": {"notes": ["In 10²¹ V/m², Vzz comes out as +0.84 (asymmetry 0.96) at Tb1 and +1.73 (asymmetry 0.65) at Tb2. That isn't given as a value, since the 4f electrons are frozen as a round shell, which leaves out their own gradient.", "By Löwdin's projections, Fe10's d orbitals hold 6.72 electrons, and dxy + dx²−y² − (dxz + dyz)/2 − dz² is −0.15, with z along the axis of Vzz; Fe12's d orbitals hold 6.74 electrons, and dxy + dx²−y² − (dxz + dyz)/2 − dz² is −0.07, with z along the axis of Vzz; Fe7's d orbitals hold 6.94 electrons, and dxy + dx²−y² − (dxz + dyz)/2 − dz² is −0.13, with z along the axis of Vzz. These counts move charge from anions to cations, so they compare only between sites with like neighbours, and to about 0.03 electron. A positive imbalance makes Vzz more positive, but uneven p orbitals, which aren't counted, often outweigh it.", "At P1, P2, P3, P4, P5, P6 and P7, a coarser mesh of k-points may change the gradient by up to a quarter, or by 0.04 × 10²¹ V/m² where it is small.", "Where the asymmetry is near 1, Vzz's sign and axis say little.", "The remaining notes are on the crystal's structure and ground state.", "The crystal's relaxation began in space group P-6 with 21 atoms in the primitive cell, and didn't keep that symmetry.", "The magnetic order is undecided, since the lowest states are too close to rank with confidence.", "A non-collinear magnetic order, of which none was calculated, is likely to be lower."]}, "run_times": {"this_property": ["Our DFT code, r²SCAN single point with electric field gradients, 2 runs (21 atoms, spin-polarised): 4.3 min (320 k-points) and 7.9 min (704 k-points) on 16 vCPUs (AMD EPYC).", "Our DFT code, r²SCAN single point (21 atoms, 504 k-points, spin-polarised): 6.6 min on 16 vCPUs (AMD EPYC).", "Together these used 5.0 vCPU-hours."]}}